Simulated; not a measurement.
{"formula": "Sr6Co3FeO12", "space_group": "C2", "property": "electronic permittivity and Born charges", "method": {"name": "HSE06 perturbation theory, with the ions held, on the structure from r²SCAN+U (U = 2.3 eV on Co and 2.5 eV on Fe)", "program": "dft", "known_error": "In our tests of HSE06 on 15 magnetic insulators, beside four in which it gave no value or didn't finish, the electronic permittivity was typically 6% from the measured one, and no crystal's mean error was much over 10%, except in two compounds of Eu, whose values were 20 and 51% too high."}, "notes": ["The remaining notes are on the crystal's structure and ground state.", "In our tests on oxides, the gap in r²SCAN with a U missed measured ones by 0.5 eV on average, and was about as often too wide as too narrow.", "r²SCAN+U can choose the wrong magnetic order, or give one to a crystal that really has none.", "With a U, an order of the d orbitals can distort a crystal far more than it really does."], "caution": "The crystal's structure or ground state is in some doubt; see the notes after the results.", "values": {"electronic_permittivity": null, "refractive_index": null, "principal_refractive_indices": null, "birefringence": null, "reflectance_below_the_gap": null, "electronic_polarisability_Å3_per_formula_unit": null, "electronic_permittivity_tensor": null, "born_charges_e": null}, "structure": {"cell": {"a": 9.361, "b": 9.589, "c": 6.425, "beta": 95.77}, "sites": [["Sr", "2a", 0, 0, 0], ["Sr", "2b", 0, 0.2367, 0.5], ["Sr", "4c", 0.1841, 0.5537, 0.6312], ["Sr", "4c", 0.1844, 0.682, 0.1302], ["Co", "2a", 0, 0.3767, 0], ["Co", "4c", 0.2494, 0.866, 0.7507], ["Fe", "2b", 0, 0.8656, 0.5], ["O", "4c", 0.0442, 0.7689, 0.7689], ["O", "4c", 0.0447, 0.4646, 0.2655], ["O", "4c", 0.127, 0.0235, 0.649], ["O", "4c", 0.1271, 0.2104, 0.1557], ["O", "4c", 0.2279, 0.8056, 0.4712], ["O", "4c", 0.2303, 0.4284, 0.9722]], "relaxed_in": "r²SCAN+U (U = 2.3 eV on Co and 2.5 eV on Fe)", "starting_structure": "a guess, made by putting other elements into another crystal's structure, and relaxing or resizing it with learned potentials"}, "ground_state": {"method": "r²SCAN+U", "program": "dft", "energy_above_hull_meV_per_atom": 52, "magnetic_order": "ferromagnetic", "kind_of_order_is_decided_in_this_method": false}, "notes_on_the_results": {"notes": ["No permittivity is given. In HSE06 the crystal doesn't keep its magnetic order.", "The remaining notes are on the crystal's structure and ground state.", "The crystal's relaxation began in space group R32 with 22 atoms in the primitive cell, and didn't keep that symmetry.", "The crystal lies 52 meV per atom above another structure of this formula, one built by analogy with a form of Ca₆Co₃FeO₁₂, in space group R32.", "The magnetic order is undecided, since the lowest states are too close to rank with confidence.", "The gap depends on the order: in r²SCAN+U and on the same k-points, another state, with opposed spins and no net moment, has a gap that is 0.10 eV wider."]}, "run_times": {"this_property": ["HSE06 single point (22 atoms, 30 k-points, spin-polarised): 37 min on 16 vCPUs (Intel Xeon)."]}}